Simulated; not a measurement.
{"formula": "LaSb5O12", "space_group": "R-3m", "property": "point defect", "of": {"defect": "interstitial H"}, "method": {"name": "HSE06 supercell at one k-point, with the atoms held where r²SCAN left them after a search in PBEsol, and corrected for its size", "program": "VASP 6.6.1, with our DFT code for the band gap and the permittivities, and pydefect 0.10.1 for the correction", "known_error": "This sort of defect wasn't checked systematically, but donors' levels deeper than 0.1 eV were 0.3 eV from measured ones on average, and anion vacancies' 0.5 eV."}, "notes": ["Charges from +1 to −1 were calculated, in a supercell of 72 atoms whose images lie 10.1 Å apart. There, at one mean-value k-point, away from Γ, VASP relaxed 13 defect structures with PBEsol, and then, with r²SCAN, the best at each charge that the defect held. A relaxation stops, often at its first step in the second functional, once it is predicted to gain under 4 meV more in the first or 8 meV in the second, and that gain is counted. One that runs out of steps may have up to 50 meV left. The size correction (after Kumagai and Oba) uses a static permittivity of 11.0 to 12.7 by axis.", "VASP then ran HSE06 on three of the defect's structures and on the perfect cell, with the atoms held. Those are the states that were stable in r²SCAN or might become so, and the hybrid hasn't tested any other charge. The valence-band top is the perfect cell's highest level, moved by r²SCAN's step from its k-point to the true top, and the gap of 4.7 eV is HSE06's by our DFT code. These values leave out spin–orbit coupling, which hardly changes the ground state's gap.", "Only its likeliest places were calculated, so a lower one may have been missed. Only the nearest neighbours are listed, so longer bonds may be left out.", "The remaining notes are on the crystal's structure and ground state.", "The gap in r²SCAN is typically 20 to 30% too narrow, by our tests."], "caution": "Some of these results are doubtful; see the notes after them.", "values": {"host_band_gap_eV": 4.7, "stable_charges": null, "transition_levels": [{"charges": "+1/-1", "above_valence_band_eV": null, "below_conduction_band_eV": null}]}, "structure": {"cell": {"a": 7.306, "c": 16.551}, "sites": [["La", "3a", 0, 0, 0], ["Sb", "6c", 0, 0, 0.3476], ["Sb", "9d", 0.5, 0, 0.5], ["O", "18h", 0.1247, 0.8753, 0.1338], ["O", "18h", 0.1316, 0.8684, 0.7167]], "relaxed_in": "r²SCAN", "starting_structure": "a measured one from the Crystallography Open Database"}, "ground_state": {"method": "r²SCAN", "program": "our DFT code", "energy_above_hull_meV_per_atom": 0, "magnetic_order": "none"}, "notes_on_the_results": {"notes": ["As the Fermi level rises through the gap, the defect's charge seems to go from +1 to −1. (+1/−1) isn't settled: at a charge of 0, the study in r²SCAN, with self-interaction taken out, traps its electron, and the hybrid binds it less than that study does, and by under 0.6 eV if at all, on a structure from that study. Whatever that state's energy, the charges +1 and −1 cross 3.96 eV above the valence-band top and 0.74 eV below the conduction-band bottom, so the donor level is at least that deep. The charge of −1 may not be stable at all, since the state at a charge of 0 may lie lower.", "Counting from the valence-band top, the study from r²SCAN's energies, in the same gap, has (+1/0) at 3.75 eV; (0/−1) unsettled at 3.79 eV. That study's energy at a charge of 0 isn't plain r²SCAN's, whose self-interaction tends to spread a carrier. The trapped electron's energy is taken from its orbital, as calculated in the same structure without that carrier. Not all of that study's levels are settled.", "At a charge of +1, it has 1 O at 0.99 Å. At a charge of −1, it has 2 Sb at 1.93 Å and 1 O at 2.35 Å.", "With self-interaction taken out, the study in r²SCAN traps an electron 0.95 eV from the conduction-band bottom, at a charge of 0. Methods can differ by half an eV or more on such a carrier, even on one structure.", "These further numbers aren't settled. A state at a charge of 0 isn't counted, since a carrier is bound less than in r²SCAN with its self-interaction taken out. If it is counted, then by HSE06's own states, at +1, 0 and −1, the metastable (+1/0) lies 0.42 eV below the conduction-band bottom.", "HSE06 often makes so wide a gap too narrow, by a few tenths of an eV or, in the widest, by over 2 eV, so levels may lie further from one edge or both than is given, and one just inside the true gap may be missed."]}, "run_times": {"this_property": ["Our DFT code, r²SCAN single point (18 atoms, 50 k-points): 13 s on 4 vCPUs (Intel Xeon).", "Our DFT code, HSE06 single point with band energies (18 atoms, 3×3×3 k-mesh, bands at 5 k-points): 63 s on 16 vCPUs (AMD EPYC).", "Our DFT code, r²SCAN single point with band energies (18 atoms, 80 k-points, bands at 4 k-points): 18 s on 4 vCPUs (Intel Xeon).", "Our DFT code, r²SCAN DFPT Γ-point phonons, permittivity and Born charges with their ground state (18 atoms, 50 k-points, further k-points of its own for the field's response): 37 s on 16 vCPUs (AMD EPYC).", "pydefect, finite-size charge corrections, 22 runs: 2 to 3 s each on 4 vCPUs (AMD EPYC), summing to 58 s.", "Its runs, timed or not, include those on the perfect crystal, and the semilocal search for the defect's structures."]}}